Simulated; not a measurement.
{"formula": "K2CaYbP2", "space_group": "P-4m2", "property": "refractive index and optical absorption", "method": {"name": "r²SCAN with spin–orbit coupling, by independent particles, with the shift that would give HSE06's gap without the coupling, and without excitons, local fields or phonons", "program": "dft"}, "notes": ["Optical spectrum by independent particles, in the DFT code with r²SCAN and spin–orbit coupling, on the structure that r²SCAN+rVV10 relaxed, without excitons, local fields or phonons. Each transition is smeared by 0.1 eV, which limits how well an onset is placed.", "The remaining notes are on the crystal's structure and ground state.", "r²SCAN binds trivalent Yb too weakly, by about 0.6 eV for each Yb atom beyond its usual error, and divalent YbCl₂ by 0.4, in our tests against measurement.", "r²SCAN puts ytterbium's filled 4f states too high, so the real gap may be much wider than r²SCAN's.", "The ground state's two gaps alone don't show whether spin–orbit coupling has inverted the bands.", "With spin–orbit coupling a gap in r²SCAN+rVV10 is usually too narrow, unless the bands are inverted, so it needn't be nearer the real one than the gap without."], "caution": "Some of these results are doubtful; see the notes after them.", "values": {"refractive_index_at_589_nm": null, "onset_of_direct_absorption_at_1_per_μm_eV": null}, "structure": {"cell": {"a": 4.95, "c": 7.466}, "sites": [["K", "2g", 0, 0.5, 0.3797], ["Ca", "1a", 0, 0, 0], ["Yb", "1b", 0.5, 0.5, 0], ["P", "2g", 0, 0.5, 0.8122]], "relaxed_in": "r²SCAN+rVV10", "starting_structure": "a calculated one from the Open Quantum Materials Database"}, "ground_state": {"method": "r²SCAN+rVV10", "program": "dft", "energy_above_hull_meV_per_atom": 38, "magnetic_order": "none"}, "notes_on_the_results": {"notes": ["Since the unshifted direct gap with the coupling is so narrow, none of the figures in these notes is given as a value.", "Every transition is moved up by 1.29 eV, which without the coupling would make the least direct gap 1.65 eV, as in HSE06. The coupling narrows r²SCAN's least direct gap by 0.32 eV, to 0.04 eV, which the shift makes 1.33 eV. It narrows r²SCAN's band gap by 0.28 eV, and the same change turns the 1.57 eV in HSE06 into 1.30 eV.", "Averaged over polarisations, absorption reaches 1 per μm (10⁴ cm⁻¹) at 1.33 eV, which is 0.04 eV above the band gap of 1.30 eV, and 10 per μm at 1.34 eV. At 589 nm (2.10 eV) it is 18 per μm.", "Up to 8 eV, the mean ε₂, smoothed by 0.1 eV, has peaks of 6.6 at 1.5 eV, 9.3 at 5.3 eV and 8.5 at 6.0 eV.", "With the ions held, the mean permittivity is 6.97 in the static limit, for a long-wave index of 2.64 and a birefringence of 0.137. At 589 nm the mean refractive index is 1.84 (1.81 across c and 1.91 along c), with a birefringence of 0.095. That photon's energy lies above the direct gap, so the index there is the real part of a complex one, and can change fast with the wavelength. The mean index doesn't rise from 656 nm to 486, where it is 2.23 and 1.99, so it has no Abbe number.", "Sunlight (AM1.5G) offers 35.9 mA/cm² above the band gap of 1.30 eV, of which a film 500 nm thick on a mirror, with no reflection at its front, absorbs 35.2. With only the radiative loss of a perfect absorber with that gap, the film's efficiency would be 32.4%.", "Without the coupling, by the same functional and shift, absorption would reach 1 per μm at 1.65 eV, which is 0.08 eV above its band gap of 1.57 eV; at 589 nm the absorption would be 12 per μm and the index 2.59; the film's efficiency would be 28.1%.", "The shift exceeds the unshifted direct gap with the coupling, so the strength of the absorption near the edge is uncertain. With the coupling the unshifted direct gap is under 0.15 eV. In this sum one k-point at so narrow a gap stands for its whole cell of the mesh, or is missed, so the absorption near the edge and the permittivity can be out several times over. r²SCAN misplaces the f levels of Yb, so the transitions from or to them are unreliable."], "on_the_method": {"known_error": "Our tests don't cover a spectrum that fails its checks."}}, "run_times": {"this_property": ["r²SCAN single point, 2 runs (6 atoms): 6 s (75 k-points) and 11 s (216 k-points) on 4 vCPUs (Intel Xeon).", "r²SCAN single point with band energies, 2 runs (6 atoms, 150 k-points): 6 s (bands at 17 k-points) and 21 s (bands at 89 k-points) on 4 vCPUs.", "HSE06 single point with band energies (6 atoms, 108 k-points, bands at 4 k-points): 3.2 min on 16 vCPUs (Intel Xeon).", "r²SCAN+SOC single point with band energies (6 atoms, 96 k-points, with a search for the band edges over many further k-points): 15 s on 16 vCPUs (Intel Xeon).", "r²SCAN+SOC ground state and band symmetries (6 atoms, 144 k-points): 32 s on 16 vCPUs (Intel Xeon).", "r²SCAN+SOC single point with independent-particle optics (6 atoms, 245 k-points, 15,680-point k-mesh for the optics, 86 empty bands): 20 min on 32 vCPUs (Intel Xeon).", "r²SCAN single point with independent-particle optics (6 atoms, 245 k-points, 15,680-point k-mesh for the optics, 74 bands): 71 s on 16 vCPUs (Intel Xeon).", "r²SCAN single point with independent-particle optics (6 atoms, 245 k-points, 74 bands, k·p interpolation between the k-points): 21 s on 4 vCPUs (AMD EPYC).", "Together these used 12 vCPU-hours."]}}